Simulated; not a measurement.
{"step": "RuCl2(CO)3* → RuCl(CO)3* + Cl*", "covered_by": "I*, 4 in the cell, or 4.1 a nm²", "face": "CsCl-type RuSi(110)", "about": "Part of a network of reactions for the thermal atomic layer deposition of RuSi on itself. The slab was cut from the crystal at rev-vdW-DF2's lattice (a = 2.931 Å), and is 6.3 Å thick, with its lowest 50% of atoms held and Ru and Si outermost. In rev-vdW-DF2 it had the lowest surface energy of 8 endings of 5 low-index faces that aren't polar, each in its smallest cell, at chemical potentials midway between those of the film's equilibria with its two neighbouring solids. In rev-vdW-DF2's tests of this slab with Cl, CO and an adatom, a finer k-mesh than the energies' moved an energy of adsorption by up to 0.03 eV (1.5%), a wider cell (where the site was the same) by 0.02 eV (1.1%), and more held layers by 0.04 eV (2.2%), where the percentages are of those energies' mean size. The film is taken to be this form of the crystal, though it may grow in another, or be amorphous.", "method": "Plane-wave PAW DFT in our DFT code. rev-vdW-DF2 made the structures and vibrations, from starts that learned potentials proposed, and r²SCAN+rVV10, optB88-vdW and RPBE are single points on those structures. optB88-vdW is close kin to rev-vdW-DF2, so their agreement shows little. RPBE has no dispersion, so it binds large fragments too weakly, to the slab and to each other. A star marks what is adsorbed. Energies are electronic, with no zero-point energy unless they say so. PET-MAD ran with D3 dispersion. The slab is Ru32Si32, with its lowest 32 atoms held, in a cell of 0.97 nm² by 25 Å, with a dipole correction. Its k-mesh is 2×2 shifted for structures and 3×3 for energies, which are extrapolated from a Gaussian smearing of 0.2 eV. Each energy had a search for lower electronic states. rev-vdW-DF2's also tested for a magnet, and the other methods have spin only where it found one. In a bond or a structure the slab's atoms are marked (s) and the layer's (l), and z is from the slab's highest atom under the layer alone. Atoms count as bonded within 1.22 times the sum of their covalent radii plus 0.1 Å, and hollows of different stacking aren't told apart. Wavenumbers are with the slab held still, so by the reduced mass the stretch of a bond to one of its atoms is too low, by up to about half where that atom is much the lighter. The layer is held still too, so the stretch of a heavy atom's bond to one of its light atoms can be several times too low. The layer's copies are spectators, and whatever the equation names is added to them. Every structure has that same count, which stay whole on the slab but are arranged anew, and its energy is taken against the layer alone, as its own search arranged it, which needn't be the lowest way. What is added can squeeze the spectators into the rest of a small cell, which can cost more than on a wide face at this coverage. Only a metal atom that is added, bare or in a complex, may bond to spectators, and not if one of its ligands is their like. Any other bond to one counts as another species, and so as another step. Whether such a layer would form, or last at a process's temperature, isn't tested here. Each reactant and product is at its lowest found, in a cell of its own with the whole layer. But RuCl2(CO)3* was sought by landing the free molecule, so a lower form may lie behind a barrier. A path may pass through such a form, and the values still count from the given one.", "the_layer_alone_in_rev-vdW-DF2": {"copies_by_their_bonds": {"I to 2 Ru and 1 Si": 4}}, "search": "The learned potential PET-MAD began 18 scans and 40 guesses with the bonds half made, tried tops in 64 further arrangements of the spectators, and refined the lowest. DFT tried 3 of its lowest paths, and a lower one may exist. Moves between sites, of the spectators too, are taken to be faster than the step.", "known_errors": ["Against 15 barriers of small molecules on Ru, Rh, Ir and NiAl, derived from measurements (three are those of functionals that match molecular beams, one of them RPBE), the mean absolute error was 0.41 eV (46% of the mean size) in rev-vdW-DF2, 0.50 (55%) in r²SCAN+rVV10, 0.35 (39%) in optB88-vdW and 0.16 (18%) in RPBE. On average rev-vdW-DF2 put the 7 from the gas 0.56 eV (77%) too low, the 5 splittings on the surface 0.29 eV (31%) too low and the 3 recombinations 0.28 eV (22%) too high. In rev-vdW-DF2, 29 differences between them of over 0.2 eV (0.87 on average) were 58% off, and 86% had the right sign. So rev-vdW-DF2 missed our pass mark (0.2 eV and 25%, with differences under 50% off and 85% right in sign). RPBE met it. Trends between faces are barely tested. No measured case had a halogen, a precursor or a large ligand, or was on Mo or a silicide.", "In all 26 whole reactions that were checked against tabulated enthalpies (of metal halides, carbonyls and RuO₄), all four methods put the way from the gaseous precursor to the film too far uphill, by a mean 1.6 to 1.9 eV a molecule (47% to 57% of the mean size). Their spread doesn't show this error, and how it's shared among the steps is unknown.", "That check is of clean faces. Among spectators only two values were checked, water's binding among O on Ru and CO's barrier to burning among O on Rh (with 0.44 of a layer, against the measured 0.5), and the mean absolute error was 0.18 eV (20% of the mean size) in rev-vdW-DF2, 0.33 (37%) in r²SCAN+rVV10, 0.18 (21%) in optB88-vdW and 0.27 (30%) in RPBE. These are too few for a pass.", "A lower arrangement may exist. A fragment that is no step's reactant has seldom had such a start.", "Of 161 random states and tops on covered faces, a search twice as long from another seed found one lower by over 0.1 eV for 29 (18%), by 1.12 eV at most, and only a higher one for 25. It found one for 1 of the 2 that had none.", "In 14 random cases with no spin in the narrower cells, VASP's r²SCAN+rVV10 gave the saddles' heights over their two ends within 0.008 eV of this program's on average (1.0% of their mean size), and 0.04 eV at worst."], "outcome": "The top is a saddle that was converged on DFT's forces, with a negative curvature along its mode. DFT relaxations from its two sides gave the structures before and after it. Those could stop at 0.05 eV/Å, so either may be a shelf and no true minimum.", "top_above_the_reactants_eV": {"covered": {"rev-vdW-DF2": 0.84, "r²SCAN+rVV10": 0.89, "optB88-vdW": 0.81, "RPBE": 1.0, "range": "0.19 eV, 21% of their mean size (0.08 eV without RPBE)"}, "clean": {"rev-vdW-DF2": 0.28, "r²SCAN+rVV10": 0.27, "optB88-vdW": 0.28, "RPBE": 0.19}}, "top_above_the_free_molecule_eV": {"covered": {"rev-vdW-DF2": -0.93, "r²SCAN+rVV10": -1.07, "optB88-vdW": -1.13, "RPBE": 0.69, "range": "1.82 eV, 191% of their mean size (0.20 eV without RPBE)", "signs": "differ, but only by RPBE's"}, "clean": {"rev-vdW-DF2": -2.88, "r²SCAN+rVV10": -3.1, "optB88-vdW": -2.82, "RPBE": -0.99}}, "rise_of_the_top_from_the_clean_face_eV": {"rev-vdW-DF2": 1.94, "r²SCAN+rVV10": 2.04, "optB88-vdW": 1.68, "RPBE": 1.68, "range": "0.36 eV, 20% of their mean size (0.36 eV without RPBE)", "signs": "agree"}, "rates": {"about": "By transition-state theory, at kT/h over the highest in free energy of the top and the two sides, with no tunnelling, diffusion or count of equivalent paths. Where two fragments meet, a constant is per site, and is to be multiplied by both coverages. The adsorbate's atoms vibrate harmonically on a rigid slab, with imaginary modes and those under 50 cm⁻¹ raised to that, which understates the entropy of what is loosely bound. They leave out the layer's own vibrations and the entropy of its arrangements. The products apart have no energy here, so no rise to them is counted.", "°C": [200, 300, 400], "forward": {"rev-vdW-DF2_zero_point_change_to_the_top_eV": -0.04, "rev-vdW-DF2_prefactor_over_the_top_at_300_°C_per_s": "6.4e+12", "log10_rate_constant_per_s": {"rev-vdW-DF2": [4.3, 5.8, 6.9], "r²SCAN+rVV10": [3.7, 5.3, 6.5], "optB88-vdW": [4.6, 6.0, 7.1], "RPBE": [2.6, 4.4, 5.7], "range": [2.0, 1.6, 1.4], "range_without_RPBE": [0.9, 0.7, 0.6]}}, "from_the_gas": {"about": "Of an ideal gas that is trapped at every collision, and then either leaves or takes this step, on 15 sites a nm². It assumes a free way to where the path begins, which may be a ready hole in the layer, so the real chance may be orders of magnitude lower.", "collisions_per_site_and_s_at_10_Pa": [5000.0, 4600.0, 4200.0], "log10_chance_per_collision_if_the_way_in_is_free": {"rev-vdW-DF2": [0.0, 0.0, 0.0], "r²SCAN+rVV10": [0.0, 0.0, 0.0], "optB88-vdW": [0.0, 0.0, 0.0], "RPBE": [-13.0, -11.5, -10.5], "range": [13.0, 11.5, 10.5], "range_without_RPBE": [0.0, 0.0, 0.0]}}}, "in_rev-vdW-DF2": {"apart": {"RuCl2(CO)3*": "Cl to 1 Ru; Ru to a spectator's I"}, "along_the_path": {"before": {"eV_against_the_top_on_the_structures_mesh": -0.69, "parting_Ru1–Cl9_Å": 2.52, "bonded": "Cl to 1 Ru (×2); Ru to a spectator's I"}, "top": {"eV_against_the_top_on_the_structures_mesh": 0.0, "parting_Ru1–Cl9_Å": 4.04, "bonded": "Cl to 1 Ru; Cl to 1 Ru and 1 Si; Ru to a spectator's I"}, "after": {"eV_against_the_top_on_the_structures_mesh": -0.02, "parting_Ru1–Cl9_Å": 4.44, "bonded": "Cl to 1 Ru; Cl to 1 Ru and 1 Si; Ru to a spectator's I"}}, "at_the_top": {"bonds_to_the_slab_Å": {"Cl8–Ru(s)": [2.5], "Cl9–Ru(s)": [2.49], "Cl9–Si(s)": [2.72]}, "own_bonds_Å": {"Ru1–C2": 1.89, "C2–O3": 1.15, "Ru1–C4": 1.89, "C4–O5": 1.15, "Ru1–C6": 1.91, "C6–O7": 1.15, "Ru1–Cl8": 2.43}, "bader_charge_e": -0.57, "bader_charges_e": {"Ru1": 0.81, "C2": 0.95, "O3": -1.09, "C4": 0.99, "O5": -1.08, "C6": 0.98, "O7": -1.09, "Cl8": -0.51, "Cl9": -0.54}, "work_function_eV": {"the_layer_alone": 4.88, "with_it": 5.01}, "moment_of_the_cell_μB": 0.5, "wavenumbers_cm-1": "28i 26 31 47 57 71 80 84 94 99 101 131 183 220 287 342 356 400 424 434 474 494 535 566 1982 1993 2050", "to_the_nearest_spectators_Å": ["Ru1–I(l) 2.72", "Cl9–I(l) 3.73", "Cl9–I(l) 3.91"], "structure_Å": "Ru1 0.00 0.00 3.96; C2 -0.27 1.64 4.86; O3 -0.43 2.61 5.45; C4 1.08 -0.74 5.33; O5 1.66 -1.13 6.24; C6 -1.64 -0.69 4.66; O7 -2.57 -1.13 5.17; Cl8 0.12 -1.92 2.48; Cl9 -3.32 1.55 2.26; Ru(s) 0.46 -1.74 0.01; Si(s) -3.71 3.05 0.03; Ru(s) -2.86 0.68 -0.02; I(l) 2.13 1.14 2.72; I(l) -5.09 -1.71 2.68; I(l) -0.81 4.56 2.34"}}, "notes": ["RuCl2(CO)3* is bound differently on the clean face (Ru to 2 Ru and 1 Si; C to 1 Ru (×2); Cl to 1 Ru (×2)), so the two faces' values are of unlike states.", "The two faces' tops are bound in unlike ways, so their difference includes a change of path."], "doubts": ["The barrier to getting through the layer from the gas has no estimate here, and may be what limits this step."], "run_times": ["a search for a fragment's layers with the learned potential PET-MAD (74 atoms): 927 s on 16 vCPUs (AMD EPYC).", "anneals by molecular dynamics, and relaxations with a learned potential, and not DFT (68 atoms): 90 s on one shared H100.", "relaxations with a learned potential, and not DFT (68 atoms): 1 s on one shared H100.", "rev-vdW-DF2 relaxation of a slab in our DFT code, 4 runs (68 atoms): 54 to 96 s each on 16 vCPUs (AMD EPYC).", "rev-vdW-DF2 single point on a slab in our DFT code, with a search for lower electronic states, 4 runs (68 to 77 atoms): 21 to 442 s each on 16 vCPUs (AMD EPYC, Intel Xeon).", "a search for a fragment's poses with the learned potential PET-MAD (73 atoms): 981 s on 16 vCPUs (AMD EPYC).", "a search for a step's saddles with the learned potential PET-MAD, 2 runs (73 to 77 atoms): 936 to 1,004 s each on 16 vCPUs (AMD EPYC).", "a search for a fragment's poses among spectators with the learned potential PET-MAD (77 atoms): 577 s on 16 vCPUs (AMD EPYC).", "rev-vdW-DF2 search for a saddle and its ends in our DFT code, with the learned potential PET-MAD choosing the steps (77 atoms): 1,329 s on 16 vCPUs (AMD EPYC).", "r²SCAN+rVV10 single point on a slab in our DFT code, with a search for lower electronic states, 2 runs (68 to 77 atoms): 83 to 282 s each on 16 vCPUs (AMD EPYC).", "optB88-vdW single point on a slab in our DFT code, with a search for lower electronic states, 2 runs (68 to 77 atoms): 44 to 305 s each on 16 vCPUs (AMD EPYC, Intel Xeon).", "RPBE single point on a slab in our DFT code, with a search for lower electronic states, 2 runs (68 to 77 atoms): 24 to 228 s each on 16 vCPUs (AMD EPYC, Intel Xeon).", "rev-vdW-DF2 force constants of an adsorbate by finite differences in our DFT code, 2 runs (77 atoms): 574 to 708 s each on 16 vCPUs (AMD EPYC)."]}